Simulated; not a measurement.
{"title": "On bare rutile SnO₂(110), TiCl₄ converts the oxide: one Sn atom leaves with Cl ligands, and the rest of the reagent stays", "sort": "conversion", "process": "A model of a step in thermal atomic layer etching. Materials and reagents are varied systematically, so this pair needn't be a known or workable etch.", "surface": "bare rutile SnO₂(110). The reacting atom is one of the top Sn atoms, chosen for its low coordination. It starts with 5 O as neighbours.", "notation": "Each energy is that of its equation's right side less the left, so it's negative where energy is released. What isn't in square brackets is a gas.", "series": [{"series": "On oxides, TiCl₄ converts the oxide: a metal atom leaves with Cl ligands, and the rest of the reagent stays", "what_changes": "the surface", "here": "bare rutile SnO₂(110)"}, {"series": "On bare rutile SnO₂(110), a reagent converts the oxide: one Sn atom leaves with Cl ligands, and the rest of the reagent stays", "what_changes": "the reagent", "here": "TiCl₄"}, {"series": "On bare rutile SnO₂(110), MCl₄ converts the oxide: one Sn atom leaves with Cl ligands, and the rest of the reagent stays", "what_changes": "the central atom M", "here": "Ti"}], "method": {"slab": "The slab was cut from the bulk crystal, with 4 trilayers, of which the lowest 2 are held. Its back is bare and relaxed. For this record DFT relaxed all but the 72 held atoms of the slab's 144 (Sn₄₈O₉₆), in a periodic cell of 11.71 by 11.71 Å at 70° (1.29 nm²) that is 32.5 Å high.", "dft": "Plane-wave PAW DFT in our DFT code, with a cutoff of 570 eV (around which the plane waves fade out), the Γ point alone, Gaussian smearing of 0.02 eV and a dipole correction. Each gas is one molecule in a box, at the same cutoff. Structures were converged on r²SCAN+rVV10's own forces, to 0.03 eV/Å unless a doubt says otherwise, by our optimiser, in which a learned potential only chooses the next point. Each energy is then a single point with a search for lower electronic states, magnetic ones included. The values in HSE06-D3(BJ), rev-vdW-DF2, RPBE and ωB97M-V are such single points on r²SCAN+rVV10's structures, and not those methods' own minima or saddles. RPBE has no dispersion term, so can put a state that dispersion binds, as it does a large adsorbed molecule, far too high.", "search": "Each changed surface was searched with the potential PET-MAD-S 1.6, learned from r²SCAN without spin, with D3(BJ) added, in 432 relaxations from random starts, short hot dynamics, ligands placed anew and hops of anions. Only forms in which every ligand is whole and bonded to some metal atom or the new centre, and no other metal atom has moved by over 1.6 Å, were counted. Those counts include a deeper search, from new starts and with more moves of anions, for the surface with 1 Ti in place of its Sn atom. Molecules' shapes and spins were searched with the learned potential OrbMol-v2. DFT relaxed the lowest one or few of each, and its own lowest is given. A lower form may exist."}, "known_errors": ["This sort of step hasn't been checked against measurements on surfaces.", "A search with twice the effort and another seed led DFT to a form of one of the changed surfaces over 0.1 eV lower in 11 of 46 repeated cases (by up to 1.33 eV). Those repeats were made without any deeper search. On halides, slabs with 1.5 to 2.1 times the atoms changed 12 cases' energies by 0.076 eV on average (2.1% of their mean size), and by at most 0.22. VASP, on the same structures and where it found the same total moments, changed 26 cases' energies by 0.035 eV on average (1.3% of their mean size), and by at most 0.18. A finer k-mesh changed 24 cases' energies by 0.007 eV on average (0.2% of their mean size), and by at most 0.08.", "With two or more ligands on the atom, one search alone can miss a far lower form. ", "Molecules and crystals passed our check of the changes between like cases, against measured or tabulated enthalpies, which include the vibrations that these energies lack. r²SCAN+rVV10's mean errors, with their shares of the enthalpies' mean size, were 0.17 eV (5%) for 19 sublimations of halides, 0.10 eV (9%) for 13 gaseous dimers and adducts, 0.31 eV (33%) for 9 gas reactions that each exchange two to four F for Cl (half of it from InF₃ alone) and 0.33 eV (35%) for 4 reactions that form gaseous acetylacetonates. In the first two groups its values mostly lie above the enthalpies. On r²SCAN+rVV10's structures the four shares were 4, 8, 50 and 52% in HSE06-D3(BJ); 11, 10, 39 and 46% in rev-vdW-DF2; 43, 42, 41 and 53% in RPBE; 4, 5, 35 and 24% in ωB97M-V.", "Energies are electronic ones, extrapolated to no smearing, with no zero-point, thermal or entropy terms and no spin–orbit coupling. They hold for this slab and coverage, and the slab's size wasn't varied for this case.", "These are differences between minima. No barrier was calculated, nor any decomposition of the ligands, and each gas is the one written molecule, though some would condense or form larger ones.", "A conversion counts from the free reagent and the bare surface, so it includes the binding of all that stays. The merely adsorbed reagent may lie far lower, so a negative value doesn't show that the oxide is etched."], "doubts": ["Binding on this face changes with the number of layers. On the bare slab, split water is bound about 0.1 eV (6%) more weakly than with five or six."], "values": [{"quantity": "energy of the conversion", "definition": "[the starting surface] + TiCl₄ → [the surface with 1 Ti in place of its Sn atom] + SnCl₄", "eV": {"r²SCAN+rVV10": -0.59, "HSE06-D3(BJ)": -0.8, "rev-vdW-DF2": -0.74, "RPBE": -0.93, "ωB97M-V": -0.8}, "agreement": "The 4 methods with dispersion agree on the sign, and span 0.21 eV, or 36% of r²SCAN+rVV10's value. RPBE, without dispersion, has the same sign as r²SCAN+rVV10."}], "states": {"about": "All of these are r²SCAN+rVV10's, unless a key names another method. An atom's number is its place in the cell, and a bonded neighbour is any atom within about 1.3 times the sum of the covalent radii. A slab's gap and edges are those of the whole thin slab at its k-points, surface states and underside included, so they aren't the material's own. Where a molecule has no bound empty level, its LUMO is a state of its box. The dipole is the whole cell's, and is positive where its positive end is on top. Numbers differ from state to state. Positions are those of the reacting atom, its ligands and their bonded neighbours, or of the atoms around a vacancy, with the vacuum along +z.", "each": [{"state": "the starting surface", "formula": "Sn₄₈O₉₆", "bonded_neighbours_Å": {"Sn116": "O104 1.98, O127 2.05, O128 2.05, O134 2.05, O133 2.05"}, "bonds_that_tie_it_to_the_surface_Å": {"Sn116": [1.98, 2.05, 2.05, 2.05, 2.05]}, "bader_charges_e": {"Sn116": 2.53}, "gap_eV": {"r²SCAN+rVV10": 1.44, "HSE06-D3(BJ)": 2.43}, "band_edges_from_the_vacuum_eV": {"r²SCAN+rVV10": {"highest_filled": -7.84, "lowest_empty": -6.4}, "HSE06-D3(BJ)": {"highest_filled": -8.65, "lowest_empty": -6.22}}, "dipole_e_Å": -0.02, "positions_Å": "O104 12.41 4.58 15.33; Sn116 12.40 4.58 17.31; O127 10.38 4.69 17.60; O128 13.00 6.52 17.60; O133 11.81 2.64 17.60; O134 14.43 4.48 17.60"}, {"state": "TiCl₄", "formula": "TiCl₄", "bonded_neighbours_Å": {"Ti1": "Cl3 2.17, Cl4 2.17, Cl5 2.17, Cl2 2.17"}, "bader_charges_e": {"Ti1": 2.03, "Cl5": -0.51}}, {"state": "the surface with 1 Ti in place of its Sn atom", "formula": "Sn₄₇TiO₉₆", "bonded_neighbours_Å": {"Ti144": "O104 1.81, O127 1.97, O126 1.97, O132 1.98, O133 1.98"}, "bonds_that_tie_it_to_the_surface_Å": {"Ti144": [1.81, 1.97, 1.97, 1.98, 1.98]}, "bader_charges_e": {"Ti144": 2.35}, "gap_eV": {"r²SCAN+rVV10": 1.34, "HSE06-D3(BJ)": 2.35}, "band_edges_from_the_vacuum_eV": {"r²SCAN+rVV10": {"highest_filled": -7.82, "lowest_empty": -6.48}, "HSE06-D3(BJ)": {"highest_filled": -8.64, "lowest_empty": -6.29}}, "dipole_e_Å": -0.11, "positions_Å": "O104 12.40 4.58 15.39; O126 10.47 4.71 17.54; O127 12.95 6.45 17.54; O132 11.86 2.72 17.54; O133 14.34 4.46 17.54; Ti144 12.40 4.59 17.19"}, {"state": "SnCl₄", "formula": "SnCl₄", "bonded_neighbours_Å": {"Sn1": "Cl5 2.30, Cl4 2.30, Cl2 2.30, Cl3 2.30"}, "bader_charges_e": {"Sn1": 2.08, "Cl2": -0.52, "Cl3": -0.52, "Cl4": -0.52, "Cl5": -0.52}, "homo_lumo_gap_eV": {"r²SCAN+rVV10": 4.75, "HSE06-D3(BJ)": 5.72}, "positions_Å": "Sn1 7.69 7.36 7.66; Cl2 6.17 6.39 6.24; Cl3 7.32 9.62 7.75; Cl4 7.46 6.47 9.76; Cl5 9.82 6.96 6.89"}]}, "run_times": ["r²SCAN+rVV10 relaxation in our DFT code, with the learned potential PET-MAD choosing the steps, 2 runs (144 atoms): 53 to 77 s each on 16 vCPUs (AMD EPYC).", "r²SCAN+rVV10 single point in our DFT code, with a search for lower electronic states, 2 runs (144 atoms): 75 to 227 s each on 16 vCPUs (AMD EPYC, Intel Xeon).", "search for low forms with the learned potential PET-MAD and D3(BJ), 4 runs (144 to 147 atoms): 1,743 to 6,568 s each on 16 vCPUs (AMD EPYC, Intel Xeon).", "search for low forms with the learned potential PET-MAD and D3(BJ) (144 atoms): 1,638 s on 32 vCPUs (Intel Xeon).", "rev-vdW-DF2 single point in our DFT code, with a search for lower electronic states, 2 runs (144 atoms): 55 to 78 s each on 16 vCPUs (AMD EPYC).", "RPBE single point in our DFT code, with a search for lower electronic states, 2 runs (144 atoms): 53 to 77 s each on 16 vCPUs (AMD EPYC).", "HSE06-D3(BJ) single point in our DFT code, with a search for lower electronic states (144 atoms): 14 s on one H200.", "ωB97M-V single point in our DFT code, with a search for lower electronic states (144 atoms): 31 s on one H200.", "search for a molecule's low forms with the learned potential OrbMol-v2, 2 runs (5 atoms): 13 to 16 s each on 8 vCPUs (AMD EPYC).", "r²SCAN+rVV10 relaxation of a molecule in our DFT code, with the learned potential OrbMol-v2 choosing the steps, 2 runs (5 atoms): 15 to 20 s each on 16 vCPUs (AMD EPYC).", "r²SCAN+rVV10 single point of a molecule in our DFT code, with a search for lower electronic states, 2 runs (5 atoms): 30 to 44 s each on 8 vCPUs (AMD EPYC).", "rev-vdW-DF2 single point of a molecule in our DFT code, with a search for lower electronic states, 2 runs (5 atoms): 20 to 27 s each on 8 vCPUs (AMD EPYC).", "RPBE single point of a molecule in our DFT code, with a search for lower electronic states, 2 runs (5 atoms): 11 to 12 s each on 8 vCPUs (AMD EPYC).", "HSE06-D3(BJ) single point of a molecule in our DFT code, with a search for lower electronic states (5 atoms): 10 s on one H100.", "ωB97M-V single point of a molecule in our DFT code, with a search for lower electronic states, 2 runs (5 atoms): 11 to 16 s each on one H200.", "HSE06-D3(BJ) single point in our DFT code, with a search for lower electronic states (144 atoms): 456 s on 16 vCPUs (Intel Xeon).", "ωB97M-V single point in our DFT code, with a search for lower electronic states (144 atoms): 2,308 s on 16 vCPUs (Intel Xeon).", "HSE06-D3(BJ) single point of a molecule in our DFT code, with a search for lower electronic states (5 atoms): 11 s on one H200."]}